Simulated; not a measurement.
{"formula": "LaMg3In2", "space_group": "Immm", "property": "plasma frequency and Fermi velocity", "method": {"name": "r²SCAN", "program": "The DFT code and BoltzTraP2 26.3.1", "known_error": "In our tests on 28 metals, its plasma frequencies missed the measured ones by 13% in the median and were mostly too high, most of all in the magnets Fe and FeSn, at 1.7 and 2.6 times the measured."}, "notes": ["BoltzTraP2 interpolated the bands from 290 irreducible k-points. The sums over the Fermi surface are at 300 K, without spin–orbit coupling. The plasma frequency is Drude's, unscreened. All electrons are taken to have one mean free path λ, which isn't calculated. Correlations that make electrons heavier are left out."], "structure": {"cell": {"a": 4.828, "b": 8.718, "c": 15.014}, "sites": [["La", "4i", 0, 0, 0.1314], ["Mg", "4g", 0, 0.3354, 0], ["Mg", "8l", 0, 0.1963, 0.33], ["In", "4h", 0, 0.3403, 0.5], ["In", "4j", 0.5, 0, 0.3044]], "relaxed_in": "r²SCAN", "starting_structure": "a calculated one from the Alexandria database"}, "values": {"plasma_frequency_eV": 2.17, "rms_fermi_velocity_1e5_m_per_s": 4.62, "resistivity_times_mean_free_path_1e-16_ohm_m2": 51.3, "lowest_plasma_frequency_eV": 2.01, "highest_plasma_frequency_eV": 2.3, "resistivity_times_mean_free_path_along_best_axis_1e-16_ohm_m2": 47.8, "resistivity_times_mean_free_path_along_worst_axis_1e-16_ohm_m2": 54.7}, "ground_state": {"method": "r²SCAN", "program": "dft", "energy_above_hull_meV_per_atom": 42, "magnetic_order": "none"}, "notes_on_the_results": {"notes": ["The plasma frequency is 2.30 eV along c, 2.21 along b and 2.01 along a, with a root mean square of 2.17. On their own k-mesh, these sums have 0.22 states per eV and atom at the Fermi level.", "The resistivity times λ is 47.8 × 10⁻¹⁶ Ω m² along c, 52.0 along b and 54.7 along a, with a harmonic mean of 51.3.", "The remaining notes are on the crystal's structure and ground state.", "Another structure of this formula, one from Alexandria in space group C2/m, lies 15 meV per atom below the crystal."]}, "run_times": {"this_property": ["r²SCAN single point with band energies, 5 runs (12 atoms, 135 k-points): from 15 s (bands at 51 k-points) to 45 s (bands at 320 k-points) on 16 vCPUs (Intel Xeon), summing to 2.5 min.", "BoltzTraP2, band interpolation and Boltzmann transport, 3 runs (12 atoms, 6 bands): from 3 s (290 irreducible k-points) to 4 s (135 irreducible k-points) on 4 vCPUs (AMD EPYC), summing to 11 s.", "Together these used 42 vCPU-minutes."]}}